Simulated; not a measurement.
{"formula": "SrScRuO6", "space_group": "P312", "property": "lattice thermal conductivity", "of": {"temperature_K": 300}, "method": {"name": "the phonons' Boltzmann equation with three-phonon, four-phonon and isotope scattering but none by electrons or spins, and wave-like tunnelling between branches, on forces from r²SCAN", "program": "The DFT code, phono3py 4.13 and FourPhonon 1.3, with our own scripts for the force constants", "known_error": "In our test on six metals, against the lattice's part in published calculations that have the electrons' scattering, three came within 15% and three were about 2 to 4 times too high, and four carbides and nitrides that we checked for their high values were 4 to 9 times too high."}, "notes": ["The crystal is taken as perfectly ordered, and any mixing of its elements on one kind of site, as in a solid solution, would usually lower the conductivity, and greatly if their masses differ widely.", "The conductivity is a mean over directions, for the perfect lattice as it is at 0 K, whether or not that survives to this temperature.", "The force constants were fitted to the forces in 158 randomly displaced supercells, without the long-range forces of Born charges, which need a gap.", "The forces are those of the ferromagnetic state that was calculated, at 0 K. Heat that the spins carry is left out, and so is their scattering of phonons. That scattering would lower the lattice's part, above all where the spins are disordered.", "In r²SCAN the crystal has no gap, or one of under 0.1 eV. Heat that electrons carry, which is most of a good metal's, is left out, and so is their scattering of phonons. In our test, InAs, InSb and black phosphorus, whose calculated gaps are under 0.1 eV, came within 13% of their measured conductivities. Cu, TiC and θ-TaN came within 15% of the lattice's part in published calculations that have that scattering, but W was 4 times as high. Al was about 2 to 3.5 times as high as published even without it. TiN, HfN, TaC and NbC, which were checked for their high values, were 4 to 9 times as high as published lattice parts.", "The strongest bonds set the cubic forces' share, which says little of a loosely held atom.", "The carriers' medians are weighted by the heat that each mode carries, and that of the free path needn't be the product of the other two. These medians follow whichever modes still carry the heat, so more scattering can raise them.", "Branches are counted from the lowest at each wavevector.", "The phonons' mesh has 1,331 wavevectors, and a listed mode's share of the heat is that of all its equivalent wavevectors together. The modes nearest Γ also stand for the longer waves that the mesh misses, so their shares, and those of the lowest frequencies, depend on the mesh.", "Tunnelling between branches is in the conductivity, and is left out of the shares of the heat and of the medians.", "The heat capacity and the diffusivity too are the vibrations' alone.", "The supercells' electrons are smeared by 0.2 eV, which weakens any anomaly that comes from the Fermi surface.", "Wavevectors q are in the reciprocal axes of the conventional cell.", "The remaining notes are on the crystal's structure and ground state.", "Without a U, r²SCAN can turn an insulating oxide or halide with moments into a metal.", "r²SCAN can give a metal moments that are too large, or that the real one lacks, and can choose the wrong order."], "caution": "The crystal's structure or ground state is in some doubt; see the notes after the results.", "structure": {"cell": {"a": 5.277, "c": 5.287}, "sites": [["Sr", "1a", 0, 0, 0], ["Sc", "1d", "1/3", "2/3", 0.5], ["Ru", "1f", "2/3", "1/3", 0.5], ["O", "6l", 0.3872, 0.0284, 0.7025]], "relaxed_in": "r²SCAN", "starting_structure": "a calculated one from the Alexandria database"}, "values": {"conductivity_W_per_m_K": 2.3, "conductivity_by_axis_W_per_m_K": {"a": 2.5, "b": 2.5, "c": 1.7}, "isotopically_pure_conductivity_W_per_m_K": 2.3, "conductivity_in_100_nm_grains_W_per_m_K": 1.9, "conductivity_by_axis_within_one_100_nm_grain_W_per_m_K": {"a": 2.1, "b": 2.1, "c": 1.4}, "frequency_below_which_heat_is_carried_in_100_nm_grains_cm-1": {"50%": 60, "90%": 227}, "percent_of_heat_by_the_lowest_three_branches_in_100_nm_grains": 80, "lattice_thermal_diffusivity_mm2_per_s": 0.99, "isochoric_heat_capacity_MJ_per_m3_K": 2.29, "heat_carriers": {"median_free_path_nm": 13, "median_speed_km_per_s": 2.5, "median_lifetime_ps": 4.6, "percent_of_heat_capacity_that_carries_half_the_heat": 1.0}, "frequency_below_which_heat_is_carried_cm-1": {"50%": 53, "90%": 167}, "percent_of_heat_by_frequency_cm-1": {"0 to 50": 42, "50 to 100": 42, "100 to 150": 5, "150 to 200": 2, "200 to 250": 2, "250 to 300": 2, "over 300": 5}, "percent_of_heat_by_branch": {"1": 25, "2": 31, "3": 27, "4": 2, "5": 1, "6": 2, "7 to 27": 12}, "modes_that_carry_the_most_heat": [{"branch": 3, "at": "q = (1/11, 0, 0)", "equivalent_wavevectors": 6, "frequency_cm-1": 43, "speed_km_per_s": 6.2, "lifetime_ps": 14, "percent_of_heat": 7.5}, {"branch": 3, "at": "q = (1/11, 0, 1/11)", "equivalent_wavevectors": 12, "frequency_cm-1": 50, "speed_km_per_s": 5.7, "lifetime_ps": 7.1, "percent_of_heat": 5.3}, {"branch": 2, "at": "q = (1/11, 0, 1/11)", "equivalent_wavevectors": 12, "frequency_cm-1": 26, "speed_km_per_s": 3.3, "lifetime_ps": 19, "percent_of_heat": 4.8}, {"branch": 1, "at": "q = (1/11, 0, 1/11)", "equivalent_wavevectors": 12, "frequency_cm-1": 24, "speed_km_per_s": 2.8, "lifetime_ps": 20, "percent_of_heat": 3.5}, {"branch": 2, "at": "q = (1/11, 0, 0)", "equivalent_wavevectors": 6, "frequency_cm-1": 24, "speed_km_per_s": 3.5, "lifetime_ps": 15, "percent_of_heat": 2.6}, {"branch": 1, "at": "q = (1/11, 0, 0)", "equivalent_wavevectors": 6, "frequency_cm-1": 15, "speed_km_per_s": 2.1, "lifetime_ps": 31, "percent_of_heat": 1.9}, {"branch": 3, "at": "q = (1/11, 1/11, 0)", "equivalent_wavevectors": 6, "frequency_cm-1": 71, "speed_km_per_s": 5.5, "lifetime_ps": 6.3, "percent_of_heat": 1.9}, {"branch": 3, "at": "q = (1/11, 0, 2/11)", "equivalent_wavevectors": 12, "frequency_cm-1": 64, "speed_km_per_s": 4.4, "lifetime_ps": 4.3, "percent_of_heat": 1.5}], "heat_capacity_weighted_anharmonic_linewidth_percent_of_frequency": 3.9, "cubic_forces_at_classical_thermal_displacements_percent_of_harmonic": 18, "four_phonon_percent_of_heat_carrying_phonons_scattering": 10, "tunnelling_percent_of_conductivity": 12}, "ground_state": {"method": "r²SCAN", "program": "dft", "energy_above_hull_meV_per_atom": 155, "magnetic_order": "ferromagnetic", "kind_of_order_is_decided_in_this_method": false}, "notes_on_the_results": {"notes": ["The conductivity would be 10% higher without four-phonon scattering, and unchanged in the relaxation-time approximation.", "Our own correction for the longest sound waves, which phono3py's mesh samples poorly, gives 11% of the conductivity.", "The grains' walls are taken to scatter every phonon. The conductivity in grains includes 0.28 W/(m K) of tunnelling, which was calculated again with the walls' scattering added to the modes' widths. The values by axis within one grain include tunnelling.", "Tunnelling isn't calculated again for the mean values without four-phonon scattering and with one isotope of each element, but is held at 0.28 W/(m K).", "By the fitted force constants, the lowest optical mode at Γ is 104 cm⁻¹, with 39% of its kinetic energy on O, 24% on Sr, 20% on Ru and 16% on Sc; and the lowest mode of the waves that double the cell, at L, is 28 cm⁻¹, moving the atoms mostly perpendicular to c, with 53% of its kinetic energy on Sr, 23% on O and 15% on Ru. Under 40 cm⁻¹ the fit can be off by tens of cm⁻¹, and can hide a weak instability. A mode can be low because its atoms are heavy, so these shares needn't show which atom is held most loosely.", "A separate calculation of its harmonic spectrum, by frozen waves, found no imaginary mode at its own wavevectors.", "The remaining notes are on the crystal's structure and ground state.", "The magnetic order is undecided, since the lowest states are too close to rank with confidence.", "The Ru ions lie on a symmetry axis and, by a rough count from the net moment, may have their d level partly filled. Uniform strains that split it led to no clearly lower state, but no run started from a Jahn–Teller distortion that alternates from ion to ion. So r²SCAN could have missed a gap that needs such a distortion, or an order of the orbitals or charges.", "The ground state leaves out spin–orbit coupling, which is strong on Ru, and can change or remove the moments, and with them the order and any gap."]}, "run_times": {"this_property": ["Drawing of randomly displaced supercells: 1 s on 4 vCPUs (AMD EPYC).", "r²SCAN single point, 162 runs (spin-polarised): from 14 s (27 atoms, 50 k-points) to 3.6 min (45 atoms, 98 k-points) on 16 vCPUs, summing to 3.2 h.", "phono3py and FourPhonon, phonon Boltzmann transport with three-phonon scattering and randomly sampled four-phonon processes, after a fit of force constants to given forces (9 atoms, 1,331 three-phonon q-points): 4.3 min on 16 vCPUs (AMD EPYC).", "Together these used 52 vCPU-hours."]}}